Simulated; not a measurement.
{"formula": "Ca2IClF2", "space_group": "P4mm", "property": "refractive index and optical absorption", "method": {"name": "r²SCAN+rVV10 by independent particles, moved to HSE06's gap, without excitons, local fields, phonons or spin–orbit coupling", "program": "dft", "known_error": "In our tests on 54 crystals with direct gaps over 1.2 eV, it missed the refractive index measured below the gap by 3% on average, while Abbe numbers were about a quarter too high, and absorption near the edge was often only half the measured."}, "notes": ["If p, d or f levels of I form a band edge, spin–orbit coupling mixes them, which can brighten a weak or forbidden transition, though not one that parity forbids, and can shrink the spread between polarisations.", "The onsets rest on HSE06's gap, which is too narrow in such halides, and leave out excitons, which lower a real edge and so take back part of that error. In our tests on five, that gap lay from 1.5 eV under the measured edge of absorption to 0.3 above it.", "The remaining notes are on the crystal's structure and ground state.", "The gap of a halide in r²SCAN+rVV10 is typically 25 to 35% too narrow, by our tests."], "caution": "Some of these results are doubtful; see the notes after them.", "values": {"refractive_index_at_long_wavelengths": 1.84, "electronic_permittivity": 3.37, "refractive_index_at_589_nm": 1.87, "refractive_index_at_589_nm_by_polarisation": {"across c": 1.89, "along c": 1.83}, "birefringence_at_long_wavelengths": 0.051, "birefringence_at_589_nm": 0.056, "abbe_number": 35, "onset_of_direct_absorption_at_1_per_μm_eV": 5.42, "onset_above_band_gap_eV": 0.31, "onset_of_direct_absorption_at_10_per_μm_eV": 6.11, "direct_absorption_at_589_nm_per_μm": 0, "efficiency_of_an_ideal_solar_cell_0.5_μm_thick_by_direct_absorption_percent": 0.0}, "structure": {"cell": {"a": 3.904, "c": 8}, "sites": [["Ca", "1a", 0, 0, 0], ["Ca", "1b", 0.5, 0.5, 0.323], ["I", "1a", 0, 0, 0.5372], ["Cl", "1b", 0.5, 0.5, 0.8714], ["F", "2c", 0.5, 0, 0.17]], "relaxed_in": "r²SCAN+rVV10", "starting_structure": "a calculated one, made by putting other elements into a structure from the Materials Project or the Crystallography Open Database and relaxing it with the learned potential PET-OMat"}, "ground_state": {"method": "r²SCAN+rVV10", "program": "dft", "energy_above_hull_meV_per_atom": 21, "magnetic_order": "none"}, "notes_on_the_results": {"notes": ["Every transition is moved up by 0.63 eV, which makes the least direct gap 5.37 eV, as in HSE06. The band gap in HSE06 is 5.11 eV, and without phonons nothing is absorbed between the two.", "The transition across r²SCAN+rVV10's least direct gap, at Γ, is weak: its Kane energy 2|p|²/m is 0.29 eV, as a mean over polarisations (0.44 across c and 0.00 along c). That is summed over the 2 transitions within about 0.03 eV of the lowest. The first transition at that point whose mean Kane energy is 1 eV or more lies 0.03 eV higher.", "Some polarisation reaches 1 per μm at 5.41 eV, and at 6.19 eV all of them do, a spread of 0.78 eV. By axis, it is first reached at 5.41 eV across c and 6.19 eV along c.", "Up to 12 eV, the mean ε₂, smoothed by 0.1 eV, has peaks of 5.7 at 7.3 eV and 3.8 at 10.1 eV.", "Spin–orbit coupling, which is left out, narrows the least direct gap by 0.35 eV, and may move the onsets by as much.", "The remaining notes are on the crystal's structure and ground state.", "The crystal's strongest bonds, judged by their lengths, formed layers before its relaxation, and now form a three-dimensional network."]}, "run_times": {"this_property": ["HSE06 single point with band energies (6 atoms, 75 k-points, bands at 5 k-points): 9 s on 16 vCPUs (Intel Xeon).", "r²SCAN+rVV10 single point with independent-particle optics (6 atoms, 128 k-points, 64 bands, k·p interpolation between the k-points): 42 s on 4 vCPUs (Intel Xeon).", "r²SCAN+rVV10 single point with independent-particle optics (6 atoms, 128 k-points, 1 k-point for the optics, 25 empty bands): 18 s on 4 vCPUs (Intel Xeon).", "Together these used 6.4 vCPU-minutes."]}}